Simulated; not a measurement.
{"reaction": "[Zr(C₅H₇O₂)(OH)(H₂O)₄]²⁺ + C₅H₈O₂ ⇌ [Zr(C₅H₇O₂)₂(H₂O)₄]²⁺ + H₂O", "what": "Exchange of hydroxide, oxide or water for C₅H₈O₂, to give Zr(IV) with 2 × acetylacetonate, at a net charge of +2", "ligand": {"name": "acetylacetonate", "as_a_neutral_molecule": "C₅H₈O₂", "SMILES_without_its_movable_protons,_and_with_its_donors_numbered": "CC(=[O:1])[CH-:3]C(C)=[O:2]"}, "about": "An equilibrium in water at 25 °C and infinite dilution, of the sort that decides what wet etches, cleans and polishes dissolve and keep in solution. A complex here has one central atom, and is given in its lowest form found, with whatever number of bound waters that has. Ions and ligands are crossed to fill series, so many of these species would really precipitate, polymerise or react further, or form too slowly to be seen, and none of that is considered.", "series": ["Exchange of hydroxide, oxide or water for C₅H₈O₂, to give M(IV) with 2 × acetylacetonate, at a net charge of +2", "Exchange of hydroxide, oxide or water for L, with a charge of 0, to give Zr(IV) with 2 × L, at a net charge of +2", "Exchange of hydroxide, oxide or water for C₅H₈O₂, to give Zr(IV) with n × acetylacetonate, at a net charge of +2", "Exchange of hydroxide, oxide or water for C₅H₈O₂, to give Zr(IV) with 2 × acetylacetonate, at a net charge of q"], "method": {"solvent": "There are two models of the water, both inside a continuum. The fuller one gives each solute 12 explicit outer waters, beyond any that are bound to its centre. The other has no outer waters. The continuum has no hydrogen bonds, and hydrates small or highly charged ions too weakly, so without outer waters a reaction that neutralises charge is often too favourable by many powers of ten.", "structures": "The learned potential OrbMol-v2, with a cheap continuum and corrections from DFT, searched the number of bound waters, the donors, the protons' places, the shape and the conformation. The lowest forms were then relaxed in B3LYP-D4 by PySCF, in C-PCM water with SMD's radii, with def2-SVP on H to F, def2-TZVP on heavier atoms (less the main groups' f functions), and diffuse functions on N, chalcogens and halogens. They were ranked by their free energy in ωB97M-V, the main method, less 8 kJ/mol for each bound water, which is our estimate of its gain from outer waters. The lowest was given outer waters, as were any close second and any likely form with one or two more bound waters, which may last only among outer ones. The lowest of those was then taken, by that method and the potential's vibrations, or by DFT's own where those were in doubt. It's used in every method. The model with no outer waters uses the form from which that cluster was begun, which needn't be its own lowest. Except under its clusters, a species is described below as it is with no outer waters.", "outer_waters": "The learned potential searched about 250 arrangements of the outer waters on that form, and B3LYP-D4 relaxed the whole of the likeliest cluster in which the solute keeps its protons and ligands. Its vibrations are from one-sided differences of DFT's forces, less the potential's estimate of their anharmonic error. A solute X has the chemical potential of X(H₂O)₁₂, less that of (H₂O)₁₂ at a twelfth of the liquid's concentration. One minimum so stands for the liquid's many arrangements. Bound waters may come off as it relaxes, which leaves more than 12 outer ones, and those further ones are subtracted at water's own chemical potential. The solute's conformation isn't searched again among the waters, so it may keep an inner hydrogen bond that they would really open. A free ligand, or an ion with only water's ligands, usually has the mean of two or three independent searches. Any CCSD(T) value with outer waters is ωB97M-V's, plus what CCSD(T) changes in the reaction without them, in which each proton is for this counted as H₃O⁺ less H₂O. There is none if a species has another form among the waters.", "free_energies": "All methods share the terms for nuclear motion: a rigid rotor with B3LYP-D4's unscaled harmonic vibrations, from differences of its forces, with Grimme's free-rotor entropy for modes under about 100 cm⁻¹. Small imaginary wavenumbers, which waters' nearly free turns often give, count as real. The terms include the spin's multiplicity and the symmetry number, which for a complex and its clusters is that of its donors on the nearest ideal polyhedron, halved if it's chiral and its ligand isn't. A linear complex has the whole molecule's, if that is larger. Other forms, conformers and orbital degeneracy aren't counted. Solutes are at 1 mol/L, and water is the pure liquid.", "stand_ins": "So it searched again, with a closed-shell element standing in for the centre, for the outer waters of [Zr(C₅H₇O₂)(OH)(H₂O)₄]²⁺, and for the outer waters of [Zr(C₅H₇O₂)₂(H₂O)₄]²⁺. DFT relaxed both results with the real element, and the second was taken if it was clearly lower or a new form.", "open_forms": "Where one of the free ligand's lowest forms was closed by a hydrogen bond from an acidic OH, its open conformers were searched too, and the lowest was also given outer waters, unless it lay far higher.", "energies": "Final energies are single points by PySCF, in the def2-TZVPD basis with density fitting, in SMD's continuum of water at 25 °C, with SMD18's radii for Br and I and at least 2 Å for each metal. Elements past Kr have def2's scalar-relativistic core potentials, and there is no other relativity, no spin–orbit coupling and no counterpoise correction. The second continuum is C-PCM, with 1.2 times the van der Waals radii (1.32 Å for H, and at least 2.4 Å for metals) and no surface tensions. The values in a vacuum are on the same structures. There most ions with two or more negative charges don't bind their last electrons, which only the basis holds in. ", "water": "With outer waters, a water molecule's chemical potential is the step from (H₂O)₁₂ to (H₂O)₁₃, by the means of about 16 searches of each. Without them, it's that of one molecule in the continuum, at 55.34 mol/L.", "properties": "Charges, spins and Wiberg's bond orders are of ωB97M-V's orbitals in SMD, in intrinsic atomic orbitals that are built on the free atoms' Hartree–Fock orbitals. The frontier levels are that calculation's too, where the lowest empty one is often a diffuse state, and the dipole is about the centre of mass.", "tests": "Of 464 species that were searched again with twice the starts, 13 came out over 14 kJ/mol lower with outer waters, which is 2.5 powers of ten in a constant, and 13 as much higher. The largest fall was 25 kJ/mol. Of 925 searches of outer waters on ions that had several, 1 ended over 25 kJ/mol above their middle one, or the lower of two. Such a stray is left out, but wouldn't be noticed in a complex with a ligand, which nearly always has only one. In 189 reactions with no outer waters, ωB97M-V/def2-QZVPPD was 2.9 kJ/mol from the main method on average (4.2% of their free energies' mean size). In 189 reactions with no outer waters, ωB97M-V by Psi4 was 0.9 kJ/mol from the main method on average (1.3% of their free energies' mean size).", "runs": "The runs below include those on rival forms, whose warnings needn't apply to the forms that are used."}, "results": [{"model": "with 12 outer waters", "equation": "[Zr(C₅H₇O₂)(OH)(H₂O)₄]²⁺ + C₅H₈O₂ ⇌ [Zr(C₅H₇O₂)₂(H₂O)₄]²⁺ + H₂O", "known_error": "We found too few measured constants of this sort to check it. As a rough guide, this is the check of our binding constants. Against 553 binding constants that were measured, or follow from measured constants, ωB97M-V's values with 12 outer waters were 2.5 powers of ten off on average (50% of their mean size), with a mean error of +1.8.", "scatter": "Independent searches of one solute's outer waters scatter by about 6 kJ/mol, which here is a standard deviation of about 1.5 in the value.", "log₁₀ K of exchange": {"ωB97M-V": 7.1, "PBE0-D3(BJ)": 6.7, "r²SCAN-D4": 8.8}, "agreement": "The 3 methods agree in sign, and span 2.1, or 30% of ωB97M-V's value. They share the structures and the model of the water, whose errors aren't in that spread."}, {"model": "with no outer waters", "equation": "[Zr(C₅H₇O₂)(OH)(H₂O)₄]²⁺ + C₅H₈O₂ ⇌ [Zr(C₅H₇O₂)₂(H₂O)₄]²⁺ + H₂O", "known_error": "We found too few measured constants of this sort to check it. As a rough guide, this is the check of our binding constants. Against 553 binding constants that were measured, or follow from measured constants, ωB97M-V's values with no outer waters were 9.3 powers of ten off on average (185% of their mean size), with a mean error of +9.3.", "log₁₀ K of exchange": {"ωB97M-V": 5.6, "PBE0-D3(BJ)": 6.4, "r²SCAN-D4": 8.1, "LC-ωPBE-D3(BJ)": 3.9}, "agreement": "The 4 methods agree in sign, and span 4.2, or 75% of ωB97M-V's value. They share the structures and the model of the water, whose errors aren't in that spread.", "in_another_continuum": {"ωB97M-V in C-PCM": 7.0}}], "free_energy's_parts_kJ_per_mol": {"ωB97M-V energy in a vacuum": -190.5, "ωB97M-V SMD solvation": 120.1, "B3LYP-D4 nuclear motion, with spin and symmetry": 38.6, "total with no outer waters": -31.9, "ωB97M-V change to the model with outer waters": -8.4, "total with 12 outer waters": -40.3}, "species": [{"species": "[Zr(C₅H₇O₂)(OH)(H₂O)₄]²⁺", "spin": "singlet", "coordination_number": 7, "shape": "pentagonal bipyramidal", "opposite_each_other": ["H₂O and OH"], "bonds_to_the_centre": [{"donor": "carbonyl O of C₅H₇O₂", "B3LYP-D4_lengths_Å": [2.117, 2.12], "ωB97M-V_bond_orders": [0.55, 0.55]}, {"donor": "OH", "B3LYP-D4_lengths_Å": [1.919], "ωB97M-V_bond_orders": [1.1]}, {"donor": "H₂O", "B3LYP-D4_lengths_Å": [2.264, 2.275, 2.284, 2.32], "ωB97M-V_bond_orders": [0.36, 0.33, 0.35, 0.32]}], "ωB97M-V_charges_e": {"Zr": 1.77, "C₅H₇O₂": -0.27, "H₂O, on average": 0.2, "OH": -0.32}, "most_positive_proton": {"on": "O", "ωB97M-V_charge_e": 0.449, "B3LYP-D4_bond_length_Å": 0.972}, "ωB97M-V_levels_eV": {"highest filled": -9.438, "lowest empty": -0.06}, "ωB97M-V_dipole_D": 14.32, "ωB97M-V_SMD_solvation_energy_kJ_per_mol": -844.7, "B3LYP-D4_zero_point_energy_kJ_per_mol": 582.1, "symmetry_number": 1, "searched": {"relaxations by the learned potential": 220, "constitutions ranked by DFT": 25, "forms that DFT began to relax": 9}, "other_forms": [{"form": "[Zr(C₅H₇O₂)(OH)(H₂O)₅]²⁺", "spin": "singlet", "shape": "dodecahedral", "donors": {"carbonyl O of C₅H₇O₂": 2, "H₂O": 5, "OH": 1}, "free_energy_above_it_with_no_outer_waters_kJ_per_mol": {"ωB97M-V": 10.7, "PBE0-D3(BJ)": 15.8, "r²SCAN-D4": 7.9, "LC-ωPBE-D3(BJ)": 16.5}}], "forms_compared_with_outer_waters": {"about": "Each is from its own search, and as DFT left it. Their free energies are by ωB97M-V and the learned potential's vibrations, and are unsure by about 10 kJ/mol. ", "forms": [{"form": "[Zr(C₅H₇O₂)(OH)(H₂O)₄]²⁺", "spin": "singlet", "shape": "capped octahedral", "donors": {"carbonyl O of C₅H₇O₂": 2, "H₂O": 4, "OH": 1}, "free_energy_kJ_per_mol": 0}, {"form": "[Zr(C₅H₇O₂)(OH)(H₂O)₅]²⁺", "spin": "singlet", "shape": "dodecahedral", "donors": {"carbonyl O of C₅H₇O₂": 2, "H₂O": 5, "OH": 1}, "free_energy_kJ_per_mol": 12}]}, "its_clusters_with_outer_waters": [{"hydrogen_bonds_given_to_the_outer_waters": 8, "hydrogen_bonds_taken_from_them": 1, "ωB97M-V_charge_on_them_e": 0.6, "B3LYP-D4_bonds_to_the_centre_Å": {"carbonyl O of C₅H₇O₂": [2.137, 2.138], "OH": [1.995], "H₂O": [2.222, 2.231, 2.246, 2.274]}, "ωB97M-V_chemical_potential_less_that_with_no_outer_waters_kJ_per_mol": -39.8}]}, {"species": "C₅H₈O₂", "spin": "singlet", "the_ligands'_movable_protons_are_on": {"C": 1}, "ωB97M-V_most_negative_donor's_charge_e": -0.54, "ωB97M-V_levels_eV": {"highest filled": -9.901, "lowest empty": 1.082}, "ωB97M-V_dipole_D": 7.4, "ωB97M-V_SMD_solvation_energy_kJ_per_mol": -44.2, "B3LYP-D4_zero_point_energy_kJ_per_mol": 316.0, "symmetry_number": 1, "searched": {"relaxations by the learned potential": 352, "constitutions ranked by DFT": 4, "forms that DFT began to relax": 10}, "other_forms": [{"form": "C₅H₈O₂", "spin": "singlet", "the_ligands'_movable_protons_are_on": {"carbonyl O": 1}, "conformation": "closed by a hydrogen bond from an acidic OH to another of its oxygens", "free_energy_above_it_with_no_outer_waters_kJ_per_mol": {"ωB97M-V": 3.9, "PBE0-D3(BJ)": -8.3, "r²SCAN-D4": -13.5, "LC-ωPBE-D3(BJ)": 9.0}}], "forms_compared_with_outer_waters": {"about": "Each is from its own search, and as DFT left it. Their free energies are by ωB97M-V and the learned potential's vibrations, and are unsure by about 10 kJ/mol. ", "forms": [{"form": "C₅H₈O₂", "spin": "singlet", "the_ligands'_movable_protons_are_on": {"C": 1}, "free_energy_kJ_per_mol": 0}, {"form": "C₅H₈O₂", "spin": "singlet", "the_ligands'_movable_protons_are_on": {"carbonyl O": 1}, "conformation": "closed by a hydrogen bond from an acidic OH to another of its oxygens", "free_energy_kJ_per_mol": 12}]}, "its_clusters_with_outer_waters": [{"hydrogen_bonds_given_to_the_outer_waters": 0, "hydrogen_bonds_taken_from_them": 3, "ωB97M-V_charge_on_them_e": -0.15, "ωB97M-V_chemical_potential_less_that_with_no_outer_waters_kJ_per_mol": 18.3}, {"hydrogen_bonds_given_to_the_outer_waters": 0, "hydrogen_bonds_taken_from_them": 4, "ωB97M-V_charge_on_them_e": -0.21, "ωB97M-V_chemical_potential_less_that_with_no_outer_waters_kJ_per_mol": 12.7}, {"hydrogen_bonds_given_to_the_outer_waters": 0, "hydrogen_bonds_taken_from_them": 4, "ωB97M-V_charge_on_them_e": -0.19, "ωB97M-V_chemical_potential_less_that_with_no_outer_waters_kJ_per_mol": 14.8}]}, {"species": "[Zr(C₅H₇O₂)₂(H₂O)₄]²⁺", "spin": "singlet", "coordination_number": 8, "shape": "square antiprismatic", "bonds_to_the_centre": [{"donor": "carbonyl O of C₅H₇O₂", "B3LYP-D4_lengths_Å": [2.122, 2.126, 2.133, 2.135], "ωB97M-V_bond_orders": [0.55, 0.55, 0.53, 0.53]}, {"donor": "H₂O", "B3LYP-D4_lengths_Å": [2.299, 2.301, 2.309, 2.336], "ωB97M-V_bond_orders": [0.34, 0.34, 0.33, 0.31]}], "ωB97M-V_charges_e": {"Zr": 1.77, "C₅H₇O₂, on average": -0.29, "H₂O, on average": 0.2}, "most_positive_proton": {"on": "O", "ωB97M-V_charge_e": 0.442, "B3LYP-D4_bond_length_Å": 0.972}, "ωB97M-V_levels_eV": {"highest filled": -9.316, "lowest empty": 0.034}, "ωB97M-V_dipole_D": 10.14, "ωB97M-V_SMD_solvation_energy_kJ_per_mol": -738.0, "B3LYP-D4_zero_point_energy_kJ_per_mol": 847.7, "symmetry_number": 1.0, "searched": {"relaxations by the learned potential": 308, "constitutions ranked by DFT": 32, "forms that DFT began to relax": 9}, "other_forms": [{"form": "[Zr(C₅H₇O₂)₂(H₂O)₃]²⁺", "spin": "singlet", "shape": "capped trigonal prismatic", "donors": {"carbonyl O of C₅H₇O₂": 4, "H₂O": 3}, "free_energy_above_it_with_no_outer_waters_kJ_per_mol": {"ωB97M-V": 12.0, "PBE0-D3(BJ)": 4.2, "r²SCAN-D4": 11.0, "LC-ωPBE-D3(BJ)": 6.7}}], "B3LYP-D4_harmonic_wavenumbers_cm⁻¹": "22 41 46 49 53 65 88 89 103 107 110 116 127 135 145 163 163 165 182 185 190 197 214 225 232 241 246 257 264 269 272 305 310 327 341 376 428 431 432 433 442 446 458 543 549 573 574 580 616 630 650 668 673 676 682 824 826 966 967 970 971 1026 1026 1027 1027 1035 1036 1047 1053 1202 1206 1310 1316 1344 1346 1356 1357 1364 1367 1418 1418 1419 1419 1433 1434 1436 1437 1546 1563 1565 1566 1569 1575 1576 1596 3035 3035 3036 3036 3110 3110 3111 3111 3163 3164 3164 3164 3234 3234 3728 3734 3736 3739 3808 3809 3815 3818", "B3LYP-D4_atoms_Å": "Zr 0.000 0.000 0.000; C -2.085 -2.297 3.194; C -1.956 -1.676 1.838; O -0.954 -0.882 1.678; C -2.888 -1.939 0.826; C -2.875 -1.270 -0.406; C -3.970 -1.472 -1.408; O -1.952 -0.439 -0.739; H -1.169 -2.871 3.412; H -2.960 -2.953 3.268; H -2.155 -1.499 3.952; H -3.710 -2.619 1.041; H -4.438 -0.500 -1.634; H -4.733 -2.175 -1.052; H -3.531 -1.845 -2.347; C 3.215 -1.702 2.588; C 2.138 -1.758 1.549; O 1.706 -0.624 1.122; C 1.657 -2.984 1.068; C 0.764 -3.071 -0.009; C 0.383 -4.394 -0.597; O 0.237 -2.036 -0.564; H 4.076 -1.144 2.185; H 2.844 -1.139 3.460; H 3.539 -2.701 2.903; H 2.071 -3.904 1.477; H -0.710 -4.516 -0.518; H 0.885 -5.231 -0.097; H 0.632 -4.399 -1.671; O 1.783 1.365 -0.536; O 0.258 0.043 -2.286; O -0.050 1.543 1.703; O -0.845 2.037 -0.770; H -1.348 2.555 -0.119; H -0.134 1.155 2.590; H 2.523 1.368 0.094; H -0.075 -0.738 -2.759; H 1.603 2.289 -0.775; H 1.162 0.195 -2.610; H 0.661 2.204 1.752; H -1.404 1.980 -1.562", "its_clusters_with_outer_waters": [{"hydrogen_bonds_given_to_the_outer_waters": 8, "hydrogen_bonds_taken_from_them": 1, "ωB97M-V_charge_on_them_e": 0.58, "B3LYP-D4_bonds_to_the_centre_Å": {"carbonyl O of C₅H₇O₂": [2.157, 2.166, 2.17, 2.18], "H₂O": [2.232, 2.244, 2.262, 2.281]}, "ωB97M-V_chemical_potential_less_that_with_no_outer_waters_kJ_per_mol": -41.9}], "the_first_cluster's_B3LYP-D4_atoms_Å": "Zr 0.000 0.000 0.000; C -2.645 -2.182 2.926; C -2.305 -1.550 1.609; O -1.246 -0.813 1.593; C -3.121 -1.751 0.491; C -2.924 -1.080 -0.729; C -3.904 -1.229 -1.854; O -1.928 -0.309 -0.947; H -1.786 -2.780 3.271; H -3.537 -2.817 2.863; H -2.813 -1.391 3.675; H -4.000 -2.384 0.599; H -4.222 -0.231 -2.197; H -4.781 -1.822 -1.569; H -3.396 -1.715 -2.704; C 2.765 -2.120 2.839; C 1.750 -2.045 1.737; O 1.492 -0.871 1.291; C 1.157 -3.206 1.221; C 0.344 -3.184 0.077; C -0.158 -4.459 -0.534; O 0.004 -2.103 -0.521; H 3.719 -1.704 2.476; H 2.435 -1.487 3.678; H 2.925 -3.147 3.189; H 1.420 -4.168 1.657; H -1.260 -4.436 -0.551; H 0.182 -5.346 0.015; H 0.182 -4.519 -1.580; O 1.974 1.039 -0.380; O 0.461 -0.095 -2.194; O 0.081 1.479 1.735; O -0.691 2.000 -0.710; H -0.799 2.847 -0.188; H 0.157 1.081 2.640; H 2.586 1.090 0.400; H -0.289 -0.255 -2.819; H 1.946 1.958 -0.746; H 1.039 0.574 -2.653; H 0.697 2.243 1.693; H -1.183 2.097 -1.563; O -0.936 4.290 0.591; H -0.073 4.277 1.048; H -0.828 4.953 -0.135; O 4.279 2.564 -2.722; H 4.844 1.949 -2.228; H 4.882 3.045 -3.311; O -1.357 -0.120 -4.196; H -0.705 -0.033 -4.938; H -1.998 -0.800 -4.449; O 0.679 0.408 -5.908; H 1.226 0.822 -5.200; H 1.194 -0.354 -6.216; O 0.277 3.956 -3.338; H -0.559 3.423 -3.360; H 0.325 4.416 -4.190; O -0.653 5.948 -1.573; H 0.028 6.630 -1.468; H -0.276 5.307 -2.217; O 1.830 1.630 -3.718; H 1.329 2.471 -3.628; H 2.748 1.857 -3.452; O -1.870 2.316 -3.122; H -1.810 1.438 -3.577; H -2.793 2.603 -3.190; O 2.211 3.647 -1.199; H 1.530 3.860 -1.867; H 3.022 3.439 -1.711; O 3.576 1.536 1.748; H 3.340 0.943 2.477; H 3.033 2.343 1.887; O 1.791 3.695 1.508; H 2.041 4.499 1.988; H 2.028 3.838 0.561; O 0.010 -0.010 3.974; H -0.654 0.286 4.614; H -0.489 -0.544 3.320"}], "run_times": ["a search by a learned potential (OrbMol-v2, with a cheap continuum), with single points and forces by B3LYP-D4 in C-PCM water in PySCF, 2 runs (35 to 47 atoms): 1,044 to 1,856 s each on 16 vCPUs (AMD EPYC, Intel Xeon).", "relaxation of the likeliest forms by B3LYP-D4 in C-PCM water, in PySCF, 2 runs (32 to 44 atoms): 1,059 to 2,382 s each on 16 vCPUs (AMD EPYC, Intel Xeon).", "a search by a learned potential (OrbMol-v2, with a cheap continuum), with single points by B3LYP-D4 in C-PCM water in PySCF, 2 runs (3 to 15 atoms): 18 to 187 s each on 8 vCPUs (AMD EPYC).", "relaxation of the likeliest forms by B3LYP-D4 in C-PCM water, in PySCF, 3 runs (3 to 15 atoms): 17 to 230 s each on 4 vCPUs (AMD EPYC).", "vibrations by B3LYP-D4 in C-PCM water, in PySCF, 3 runs (3 to 15 atoms): 5 to 261 s each on 4 vCPUs (AMD EPYC).", "def2-TZVPD single points in PySCF, in four functionals in SMD water, and in ωB97M-V also in C-PCM and a vacuum, 8 runs (3 to 26 atoms): 11 to 1,033 s each on 4 vCPUs (AMD EPYC, Intel Xeon).", "def2-TZVPD single points in PySCF, in four functionals in SMD water, and in ωB97M-V also in C-PCM and a vacuum, 3 runs (29 to 32 atoms): 974 to 1,285 s each on 8 vCPUs (AMD EPYC, Intel Xeon).", "vibrations by B3LYP-D4 in C-PCM water, in PySCF, 2 runs (29 to 32 atoms): 1,334 to 1,497 s each on 16 vCPUs (AMD EPYC).", "a search of outer waters by a learned potential (OrbMol-v2, with a cheap continuum), 9 runs (51 to 77 atoms): 573 to 1,851 s each on 32 vCPUs (AMD EPYC, Intel Xeon).", "relaxation with outer waters by B3LYP-D4 in C-PCM water, in PySCF, 6 runs (65 to 77 atoms): 685 to 3,473 s each on 32 vCPUs (AMD EPYC, Intel Xeon).", "a search of outer waters by a learned potential (OrbMol-v2, with a cheap continuum), with a closed-shell stand-in for the centre, 3 runs (65 to 77 atoms): 1,335 to 2,811 s each on 32 vCPUs (AMD EPYC, Intel Xeon).", "def2-TZVPD single points in PySCF, in three functionals in SMD water, 2 runs (65 to 68 atoms): 1,550 to 1,938 s each on 32 vCPUs (AMD EPYC, Intel Xeon).", "vibrations with outer waters by B3LYP-D4 in C-PCM water, in PySCF, 16 runs (51 to 77 atoms): 1,155 to 7,419 s each on 32 vCPUs (AMD EPYC, Intel Xeon).", "a search by a learned potential (OrbMol-v2, with a cheap continuum), with single points and forces by B3LYP-D4 in C-PCM water in PySCF (15 atoms): 188 s on 8 vCPUs (AMD EPYC).", "relaxation with outer waters by B3LYP-D4 in C-PCM water, in PySCF, 6 runs (51 atoms): 490 to 779 s each on 16 vCPUs (AMD EPYC, Intel Xeon).", "def2-TZVPD single points in PySCF, in three functionals in SMD water, 6 runs (51 atoms): 824 to 1,253 s each on 16 vCPUs (AMD EPYC).", "def2-TZVPD single points in PySCF, in four functionals in SMD water, and in ωB97M-V also in C-PCM and a vacuum, 4 runs (38 to 41 atoms): 965 to 1,489 s each on 16 vCPUs (AMD EPYC, Intel Xeon).", "vibrations by B3LYP-D4 in C-PCM water, in PySCF, 3 runs (38 to 41 atoms): 1,393 to 2,629 s each on 32 vCPUs (AMD EPYC, Intel Xeon).", "def2-TZVPD single points in PySCF, in three functionals in SMD water (77 atoms): 2,429 s on 60 vCPUs (Intel Xeon)."]}